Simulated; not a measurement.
{"formula": "Na(H3PO4)(H2PO4)", "space_group": "P2_1/c", "property": "elastic stiffness", "method": {"name": "r²SCAN, from the stresses under strains of about 1% with the atoms relaxed, at 0 K", "program": "dft", "known_error": "In our tests of r²SCAN on semiconductors and insulators without moments, the bulk modulus was typically 6% from the measured one (167 crystals), and the shear modulus 4%, mostly too high (57)."}, "notes": ["The constants are the independent ones, in Voigt's notation, with x along a and y in the plane of a and b.", "The first three moduli are a polycrystal's, as Hill's means of Reuss's and Voigt's bounds, and they give the sound speeds and the Debye temperature. The hydrostatic bulk modulus is a single crystal's, in the limit of zero pressure. The minimum conductivity is Cahill's estimate of what vibrations alone would carry in the same solid fully disordered, at high temperature, and isn't the crystal's.", "An elastically stable crystal can still have unstable vibrations.", "The remaining notes are on the crystal's structure and ground state.", "The gap in r²SCAN is typically 20 to 30% too narrow, by our tests."], "structure": {"cell": {"a": 8.479, "b": 7.79, "c": 10.399, "beta": 90.66}, "sites": [["Na", "4e", 0.2209, 0.0878, 0.1635], ["H", "4e", 0.0411, 0.598, 0.8998], ["H", "4e", 0.1697, 0.7073, 0.1904], ["H", "4e", 0.1915, 0.0377, 0.8595], ["H", "4e", 0.4366, 0.1546, 0.5206], ["H", "4e", 0.4745, 0.6683, 0.6655], ["P", "4e", 0.0392, 0.2413, 0.43], ["P", "4e", 0.4143, 0.5068, 0.1921], ["O", "4e", 0.0034, 0.2138, 0.5758], ["O", "4e", 0.106, 0.0859, 0.3658], ["O", "4e", 0.1136, 0.696, 0.6422], ["O", "4e", 0.1505, 0.1014, 0.9403], ["O", "4e", 0.259, 0.5561, 0.2533], ["O", "4e", 0.3842, 0.1576, 0.6074], ["O", "4e", 0.463, 0.547, 0.7008], ["O", "4e", 0.4864, 0.65, 0.1145]], "relaxed_in": "r²SCAN", "starting_structure": "a measured one, of the deuterated compound, from the Crystallography Open Database"}, "values": {"bulk_modulus_GPa": 30.0, "shear_modulus_GPa": 11.4, "young_modulus_GPa": 30.4, "poisson_ratio": 0.33, "elastically_stable": true, "elastic_constants_GPa": {"C11": 36.0, "C12": 19.3, "C13": 22.8, "C22": 55.2, "C23": 27.5, "C33": 46.5, "C44": 13.5, "C55": 11.6, "C66": 12.5, "C15": 2.7, "C25": -1.2, "C35": -5.2, "C46": 0.6}, "density_g_per_cm3": 2.11, "hydrostatic_bulk_modulus_GPa": 29.3, "bulk_modulus_bounds_GPa": [29.3, 30.8], "shear_modulus_bounds_GPa": [10.8, 12.1], "universal_anisotropy_index": 0.63, "bulk_over_shear_modulus": 2.63, "young_moduli_along_x_y_z_GPa": [21.7, 37.5, 23.6], "linear_compressibilities_along_x_y_z_per_TPa": [18.8, 7.7, 7.75], "longitudinal_sound_speed_km_per_s": 4.63, "transverse_sound_speed_km_per_s": 2.33, "mean_sound_speed_km_per_s": 2.61, "debye_temperature_K": 352, "minimum_lattice_thermal_conductivity_W_per_m_K": 1.1}, "ground_state": {"method": "r²SCAN", "program": "dft", "energy_above_hull_meV_per_atom": 0, "magnetic_order": "none"}, "run_times": {"this_property": ["r²SCAN relaxation in a fixed cell for the elastic constants, 9 runs (64 atoms, 36 k-points): from 31 s (4 steps) to 71 s (7 steps) on 16 vCPUs (AMD EPYC), summing to 7.9 min."]}}